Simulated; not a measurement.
{"formula": "InAsO3", "space_group": "R3m", "property": "orbital make-up of the electronic states", "method": {"name": "r²SCAN, with Löwdin's projections of the states", "program": "our DFT code", "known_error": "In our tests on 61 crystals, our DFT code and VASP agreed within 0.05 eV on a centre and 1 point on a share nine times in ten, but another choice of orbitals often changes a share by 10 to 60% of itself, and typically moves a centre by 0.1 eV, or by 0.3 for an early metal's d and 0.7 for a metal's p."}, "notes": ["Our DFT code projects the states on free atoms' orbitals, made orthogonal by Löwdin's method, and our own script averages over energy, so counts and shares are approximate.", "A shell's centre is the mean energy of the middle 80% of its filled states, over all its element's atoms, and its marks are the means around their 10% and 90% points. Its count includes its share of the bonds, so a formally empty shell has one too.", "What a shell has below the lowest energy that is counted, as in the 2s bands of N, O and F, is left out, so its count can be short.", "Energies are from the valence-band top, and states are counted down to −12 eV, or −17 for In 5s and As 4s. A shell may have gaps between its marks, so its centre is a mean and needn't be a level. Weight in a distant band can pull a mark far out, and the centre too.", "The shares of the highest filled and the lowest empty state are means over any states that are degenerate with them. Those within 0.3 eV can differ, since a flatter band nearby can outweigh that state.", "The rest of the states lies in shells that aren't named, such as most elements' outer s, or in no orbital, as between the atoms.", "These states are calculated without spin–orbit coupling, which would split In 5p.", "The remaining notes are on the crystal's structure and ground state.", "The gap in r²SCAN is typically 20 to 30% too narrow, by our tests."], "values": {"filled_shells": {"In 5s": {"electrons_per_atom": 0.6, "centre_eV": -4.8, "lower_mark_eV": -7.3, "upper_mark_eV": -1.6}, "In 5p": {"electrons_per_atom": 0.8, "centre_eV": -3.15, "lower_mark_eV": -5.5, "upper_mark_eV": -0.9}, "As 4s": {"electrons_per_atom": 1.3, "centre_eV": -6.49, "lower_mark_eV": -8.7, "upper_mark_eV": -0.3}, "As 4p": {"electrons_per_atom": 1.7, "centre_eV": -2.86, "lower_mark_eV": -4.9, "upper_mark_eV": -0.3}, "O 2p": {"electrons_per_atom": 4.9, "centre_eV": -2.28, "lower_mark_eV": -5.5, "upper_mark_eV": -0.4}}, "shares_within_0.3_eV_of_the_valence_band_top_percent": {"O 2p": 72, "As 4p": 14, "As 4s": 10, "In 5p": 2, "In 5s": 1, "the rest": 1}, "shares_within_0.3_eV_of_the_conduction_band_bottom_percent": {"In 5s": 58, "As 4p": 11, "O 2p": 10, "As 4s": 2, "In 5p": 1, "the rest": 19}, "shares_of_the_highest_filled_state_percent": {"O 2p": 99, "the rest": 1}, "shares_of_the_lowest_empty_state_percent": {"In 5s": 60, "As 4p": 10, "O 2p": 7, "As 4s": 2, "the rest": 20}}, "structure": {"cell": {"a": 5.813, "c": 7.986}, "sites": [["In", "3a", 0, 0, 0], ["As", "3a", 0, 0, 0.3554], ["O", "9b", 0.1885, 0.8115, 0.8898]], "relaxed_in": "r²SCAN", "starting_structure": "a calculated one from the Alexandria database"}, "ground_state": {"method": "r²SCAN", "program": "our DFT code", "energy_above_hull_meV_per_atom": 39, "magnetic_order": "none"}, "run_times": {"this_property": ["Our DFT code, r²SCAN single point with density of states (5 atoms, 6×6×6 k-mesh, 13×13×13 k-mesh for the density of states): 21 s on 4 vCPUs (AMD EPYC)."]}}